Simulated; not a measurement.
{"formula": "ZnAl2O4", "space_group": "Fd-3m", "property": "relaxed structure and ground state", "method": {"name": "vdW-DF2", "program": "VASP 6.6.1", "in_general": "The crystal is relaxed with density functional theory in VASP, a plane-wave PAW code, using vdW-DF2, a nonlocal van der Waals functional, with spin. DFT starts from a learned potential's guess (PET-MAD or PET-OMat) where that lies near the starting structure, and from the starting structure too where the guess goes far. A few collinear magnetic orders are tried wherever a moment survives, and the relaxation keeps the starting symmetry unless such an order lowers it. All this is at 0 K, for perfectly ordered crystals, without zero-point energy, spin–orbit coupling or a Hubbard U. VASP gives the energies, forces and stresses, and our own optimiser moves the atoms and the cell, with the stress corrected for the finite cutoff."}, "structure": {"origin_choice": 2, "cell": {"a": 8.274}, "sites": [["Zn", "8a", 0.125, 0.125, 0.125], ["Al", "16d", 0.5, 0.5, 0.5], ["O", "32e", 0.2649, 0.2649, 0.2649]], "relaxed_in": "vdW-DF2", "starting_structure": "a measured one from the Crystallography Open Database", "before_relaxation": {"space_group": "Fd-3m", "origin_choice": 2, "cell": {"a": 8.085}, "sites": [["Zn", "8a", 0.125, 0.125, 0.125], ["Al", "16d", 0.5, 0.5, 0.5], ["O", "32e", 0.2644, 0.2644, 0.2644]]}}, "values": {"volume_Å3_per_atom": 10.11, "density_g_per_cm3": 4.3, "formation_energy_eV_per_atom": -2.926, "band_gap_eV": 3.72, "least_direct_gap_eV": 3.72, "magnetic_order": "none"}, "measured": ["Measured at an unlisted temperature: a = 8.085 Å (Popovic et al., American Mineralogist, 2009; COD 9013642). The relaxed volume is 7.2% larger. In the measured cell, the relaxed fractional coordinates put every atom within 0.01 Å of its measured place."], "notes_on_the_results": {"notes": ["Relaxed ZnAl₂O₄: space group Fd-3m, 14 atoms in the primitive cell, 10.11 Å³ per atom, 4.30 g/cm³", "Neighbours: Zn has 4 O at 2.01 Å [ZnO₄ tetrahedron]. Al has 6 O at 1.95 Å [AlO₆ octahedron, angles 83 to 97°]. O has 3 Al at 1.95 Å and 1 Zn at 2.01 Å. The shortest Al–Al distance is 2.93 Å, Zn–Al 3.43 Å and Zn–Zn 3.58 Å.", "Formation energy: −2.926 eV per atom, from hcp Zn (space group P6_3/mmc), fcc Al (space group Fm-3m) and O₂ molecules.", "Magnetism: no moments survive from a start with parallel spins.", "Band gap (vdW-DF2): 3.72 eV, direct, at Γ."]}, "run_times": {"this_calculation": ["VASP, vdW-DF2 single point, 2 runs (14 atoms): 28 s (3×3×3 k-mesh, spin-polarised, light settings) and 37 s (5×5×5 k-mesh) on 16 vCPUs (AMD EPYC).", "The learned potential PET-OMat, finite-difference Hessian to precondition DFT's relaxation (14 atoms): 10 s on 4 vCPUs (Intel Xeon).", "VASP, vdW-DF2 relaxation (14 atoms, 3×3×3 k-mesh, 4 steps): 87 s on 16 vCPUs (AMD EPYC).", "VASP, vdW-DF2 single point with band energies (14 atoms, 4×4×4 k-mesh, bands at 52 k-points): 69 s on 16 vCPUs (Intel Xeon).", "Together these used 60 vCPU-minutes."]}}